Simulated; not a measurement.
{"material": "amorphous Ge₃₂As₇Se₆₁", "nominal_atomic_percent": {"As": 7.0, "Ge": 32.0, "Se": 61.0}, "how_its_cells_were_made": "A learned potential (a NEP) cooled 6 melts of about 100 atoms (starting temperature 1200 K) at 0.7 K/ps, under 0.3 GPa, and another, PET-MAD, annealed them. VASP, in r²SCAN+rVV10 without spin, then relaxed each glass's atoms and volume at 0 K. The melts were cooled under a load, which was chosen to bring six trial glasses near their measured densities. So fast a quench leaves more disorder than a real glass has, and the composition may really crystallise or unmix.", "cell": "Number 1 of 6. One cell's values scatter about the glass's.", "atoms_in_the_cell": {"As": 6, "Ge": 31, "Se": 59}, "structure": {"method": "A learned potential's quench, last relaxed in r²SCAN+rVV10 by our DFT code.", "cubic_cell_side_angstrom": 14.16, "positions_angstrom": {"As": [[3.05, 12.72, 1.17], [5.07, 9.28, 9.99], [7.91, 11.96, 0.08], [12.62, 7.0, 12.34], [12.78, 4.34, 7.06], [2.74, 0.73, 14.15]], "Ge": [[4.4, 9.44, 1.6], [10.32, 11.86, 11.39], [8.21, 5.8, 12.18], [1.05, 6.75, 8.0], [9.6, 6.85, 4.38], [6.64, 2.18, 2.41], [13.85, 2.67, 0.73], [2.57, 7.35, 4.91], [13.24, 9.87, 10.65], [9.62, 3.52, 0.47], [6.3, 3.97, 10.68], [5.1, 1.76, 9.02], [11.22, 1.25, 2.7], [9.1, 14.09, 13.84], [12.03, 8.24, 6.51], [1.84, 1.21, 10.11], [5.86, 7.35, 4.59], [2.56, 10.24, 13.2], [7.48, 0.91, 6.52], [13.18, 13.28, 9.17], [11.18, 0.97, 6.34], [7.89, 9.54, 2.66], [2.92, 2.43, 1.75], [0.17, 10.26, 4.71], [5.56, 13.83, 4.37], [12.01, 3.91, 13.83], [2.29, 13.35, 3.44], [2.47, 11.8, 9.75], [0.23, 4.39, 10.99], [13.04, 7.05, 4.63], [8.29, 9.06, 10.25]], "Se": [[11.1, 13.39, 8.02], [4.48, 11.22, 8.64], [6.74, 9.54, 4.74], [8.62, 11.8, 2.34], [13.33, 2.22, 2.99], [13.97, 8.54, 3.03], [11.31, 0.16, 0.59], [9.33, 2.45, 6.55], [7.85, 1.96, 13.98], [2.19, 3.17, 11.47], [6.94, 0.31, 8.74], [6.68, 10.05, 11.65], [1.68, 9.84, 10.92], [7.54, 5.65, 4.22], [5.62, 14.09, 2.02], [0.36, 0.69, 13.8], [4.44, 11.49, 12.81], [9.68, 7.4, 11.22], [7.59, 13.04, 5.33], [11.48, 5.4, 3.92], [1.45, 4.2, 1.1], [8.48, 5.6, 0.4], [9.75, 7.63, 6.63], [6.68, 8.65, 0.88], [9.97, 10.59, 9.41], [0.57, 4.27, 8.56], [2.45, 1.55, 3.94], [12.36, 6.15, 0.41], [0.8, 6.5, 11.81], [0.77, 12.11, 8.07], [10.93, 13.8, 4.39], [9.66, 3.04, 2.82], [0.58, 5.62, 5.63], [10.02, 8.51, 2.77], [13.65, 1.31, 9.78], [3.15, 8.13, 14.02], [2.08, 9.56, 5.9], [12.86, 7.32, 8.52], [1.07, 11.45, 0.45], [4.14, 7.2, 2.91], [8.66, 3.85, 10.92], [13.22, 2.14, 6.21], [2.73, 13.54, 11.36], [6.82, 8.45, 8.49], [5.59, 1.87, 5.4], [5.64, 3.99, 8.41], [3.03, 1.2, 8.03], [12.77, 12.29, 11.38], [0.1, 12.54, 4.02], [12.36, 10.51, 6.05], [12.1, 3.82, 11.45], [5.21, 1.95, 11.4], [3.83, 12.4, 5.02], [5.86, 6.0, 11.82], [12.97, 9.24, 13.04], [4.88, 3.69, 1.59], [4.47, 6.9, 6.43], [9.4, 14.02, 11.46], [9.89, 10.75, 13.43]]}}, "density": {"method": "The volume that VASP's r²SCAN+rVV10 gave after the learned potential's quench.", "known_error": "It was about 4% under the measured density in 32 chalcogenide glasses and films.", "g_per_cm3": 4.3}, "thermal_conductivity": {"method": "Calculated by the harmonic theory of Allen and Feldman, in r²SCAN+rVV10 without spin, by our plane-wave PAW DFT code. That relaxed the cell's atoms again at its volume, to 0.003 eV/Å, and found its force constants by perturbation theory, at 300 eV and Γ. They were interpolated to 4×4×4 wavevectors, with the long-ranged forces of the Born charges. A mode's diffusivity sums its couplings to the others by the heat flux, and we gave that sum's delta function a Gaussian's standard deviation of 0.43 meV, which is four spacings of the lower half of the modes. The modes have Bose–Einstein statistics, and the structure is frozen at every temperature. Anharmonicity, the long free paths of sound waves, any electrons' heat and a film's interfaces are left out.", "known_error": "It usually reads low, and it failed its check on changes. For about 35 chalcogenide glasses and films at room temperature, it gave a median of about 0.75 of the measured value, and 0.6 to 1.15 for eight in ten. Most bulk selenides read about 0.7, as did Ge₂Sb₂Te₅, the best-measured film, while one laboratory's films and two Te-rich glasses mostly read high. It followed the changes among bulk Ge–Ga–Se glasses, but among like tellurides it did worse than assuming none. Other temperatures are unchecked, and many such glasses soften or crystallise below 600 K.", "cautions": ["Some of these results are doubtful; see the notes after them."], "at_300_k_w_per_m_k": 0.174, "along_x_y_and_z_at_300_k_w_per_m_k": [0.209, 0.162, 0.151], "by_temperature_w_per_m_k": {"100 K": 0.152, "150 K": 0.164, "200 K": 0.169, "250 K": 0.172, "300 K": 0.174, "400 K": 0.176, "500 K": 0.176, "600 K": 0.177}, "notes_on_the_results": {"cautions": ["In this cell, some interpolated modes away from Γ are imaginary, and are left out."]}}, "dielectric_response": {"method": "Perturbation theory in r²SCAN+rVV10 by our DFT code, on one shifted k-point, with the ions' part from the harmonic modes at Γ. One soft mode can dominate that part in a cell.", "known_error": "These weren't checked against measurements, and defect levels in a quenched cell's gap can inflate them. In 99 chalcogenide cells the electronic constant was a median 6% above that of a method in VASP, and the static one 9%. In this cell, the program warned that the k-points may be too few for this response.", "electronic_dielectric_constant": 7.24, "static_dielectric_constant": 11.9, "mean_born_charges_e": {"As": 1.17, "Ge": 2.28, "Se": -1.31}}, "run_times": ["r²SCAN+rVV10 relaxation, perturbation theory with a field and Allen–Feldman sums in our DFT code (96 atoms): 1,040 s on 16 vCPUs (AMD EPYC)."]}